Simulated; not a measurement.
{"formula": "PdSi", "space_group": "Pnma", "property": "electron–phonon coupling and superconductivity", "method": {"name": "Harmonic phonons and their coupling to the electrons by linear response in r²SCAN, without spin–orbit coupling, and then the isotropic Eliashberg equations, with an assumed μ* of 0.13, the conventional value (arXiv:cond-mat/9604124), which we take at the phonons' root mean square energy", "program": "dft", "known_error": "In our tests on 39 superconductors it gave 0.3 to 5.5 times the measured transition temperature, and typically 1.3 times, on 20 its λ was typically 1.5 times the value inferred from experiment, and a few metals that hardly superconduct, or don't, got transitions of up to 12 K."}, "notes": ["The mesh of phonons stands for a supercell 11 Å wide. The electrons' smearing of 0.4 eV, with which the phonons were calculated, can hide a weak charge-density wave. For the sums over the Fermi surface, the phonons and their coupling were interpolated onto a much denser mesh.", "With an eighth of the points on the mesh for the Fermi surface, λ comes out within 1%, and the transition within 0.1 K. The full mesh's density of states is within 3% of the converged one. The phonons' own mesh wasn't refined. At q = (0, 0.5, 0), q = (0, 0.5, 0.5), q = (0.5, 0, 0) and q = (0.5, 0, 0.5) in the reciprocal axes of the cell that is given, where a distortion would double the primitive cell, the phonons are merely interpolated, so an instability there could be missed.", "A transition temperature of zero means that none was found down to 0.1 K.", "Our own script gets the gap at 0 K, which is Δ and not 2Δ, from the isotropic transition by Mitrović's fit, the coherence length from that gap, and the penetration depth from λ and the plasma energy, as means over directions for a crystal without defects."], "caution": "Some of these results are doubtful; see the notes after them.", "structure": {"cell": {"a": 5.582, "b": 3.451, "c": 6.132}, "sites": [["Pd", "4c", 0.0029, 0.25, 0.1912], ["Si", "4c", 0.1761, 0.25, 0.5723]], "relaxed_in": "r²SCAN", "starting_structure": "a measured one from the Crystallography Open Database"}, "values": {"electron_phonon_coupling_lambda": 0.36, "lambda_by_the_element_that_moves": {"Pd": 0.26, "Si": 0.11}, "three_lowest_branches_share_of_lambda_percent": 30, "most_strongly_coupled_share_of_the_zone_that_gives_half_of_lambda_percent": 43, "superconducting_temperature_K": 0.14, "superconducting_temperature_at_other_mu_star_K": {"0.10": 0.4, "0.16": 0}, "superconducting_temperature_anisotropic_K": 0.24, "superconducting_temperature_by_mcmillans_formula_K": 0.16, "superconducting_temperature_by_allen_and_dynes_formula_K": 0.16, "superconducting_gap_meV": 0.021, "london_penetration_depth_nm": 42, "coherence_length_nm": 6100, "sommerfeld_coefficient_with_phonon_enhancement_mJ_per_K2_per_mol_of_formula_units": 1.6, "states_of_both_spins_at_fermi_level_per_eV_per_atom": 0.25, "plasma_energy_eV": 5.5, "root_mean_square_fermi_speed_1e6_m_per_s": 0.82, "coupling_weighted_logarithmic_mean_phonon_energy_meV": 17, "coupling_weighted_root_mean_square_phonon_energy_meV": 22, "lambda_times_mean_square_phonon_energy_meV2": 180, "phonon_energy_below_which_half_of_lambda_lies_meV": 16, "highest_phonon_energy_meV": 48}, "measured": ["Measured: superconducting temperature 0.93 K (B31)."], "ground_state": {"method": "r²SCAN", "program": "dft", "energy_above_hull_meV_per_atom": 2, "magnetic_order": "none"}, "notes_on_the_results": {"notes": ["The anisotropic transition temperature is from equations that let the gap vary over the Fermi surface, and follow the density of states away from the Fermi level. At a quarter of that temperature, the middle 90% of the states at the Fermi level have gaps of 0.017 to 0.052 meV, a spread of 117% of their mean. With a transition under 1 K, that spread is unsure, and isn't among the values."]}, "run_times": {"this_property": ["r²SCAN single point, 2 runs (8 atoms): 6 s (90 k-points) and 17 s (672 k-points) on 4 vCPUs (AMD EPYC).", "r²SCAN relaxation (8 atoms, 320 k-points, 2 steps): 5 s on 16 vCPUs (AMD EPYC).", "r²SCAN DFPT electron–phonon coupling with its ground state, Boltzmann resistivity and Eliashberg equations (8 atoms, 324 k-points, 12-point q-mesh, 6,144-point fine k- and q-mesh): 24 min on 60 vCPUs (Intel Xeon).", "Together these used 24 vCPU-hours."]}}